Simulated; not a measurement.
{"series": "A free film of a compound in the phase polar orthorhombic (Pca2₁) with (010) faces, 2 layers of cations thick, at its crystal's own lattice, with 2 × (O replaced by 2 F) on each face of the cell", "what_changes": "the compound", "about": "These values are gathered from the members' own records, and the series may have further members that aren't given here. A pair of members is compared in the methods that have both. The methods disagree on it if two put it in opposite orders, each by more than any stated margin, and it's otherwise too close to tell if one is within that margin. Signs are counted likewise. A percentage is null where the mean size is within the margin. Agreement between methods doesn't show that they're right.", "quantities": [{"quantity": "the mean surface energy of its two faces, against free HF and H2O at 0 K, in J/m²", "methods_and_checks": ["Single points, in VASP unless another code is named, on r²SCAN+rVV10 structures that the learned potential PET-MAD searched, at 0 K with static nuclei. One-shot HSE06 is HSE06's energy and levels on r²SCAN+rVV10's orbitals, without self-consistency. It hasn't been checked against measurements. A search with twice the effort, from another seed, found a lower form, by over 0.02 J/m², in 3 of 34 films with an ending or moved ions that keep their phase. The largest gain was 0.09 J/m², or 8% of their mean surface energy. The records give the forms so found, but a film with no such start may have missed as much."], "members": [{"member": "HfO2", "note": "A film that we count as having left this phase is 0.13 J/m² lower in r²SCAN+rVV10. Any faces with which it leaves its phase are passed over, so its faces needn't be those that it has at other thicknesses. It lies on another cut of the crystal than the one that breaks the fewest bonds, on which it ended higher or left its phase. Like films may lie on either cut, and a difference between them can be mainly due to that. The bare film that its change counts from lies on another cut of the crystal, so that change includes rearranging the film from one cut to the other. The bare film that its change counts from is only metastable, 0.49 J/m² over one that has left the phase, in r²SCAN+rVV10. It's so thin that its middle lacks one of the crystal's sorts of anion, so our marks don't show whether it keeps the crystal's polarisation, and no shift is given.", "r²SCAN+rVV10": -1.323, "r²SCAN": -1.459, "PBEsol": -1.204, "LDA": -1.362, "one-shot HSE06": -1.298, "HSE06": -1.3}, {"member": "ZrO2", "note": "A film that we count as having left this phase is 0.13 J/m² lower in r²SCAN+rVV10. Any faces with which it leaves its phase are passed over, so its faces needn't be those that it has at other thicknesses. It lies on another cut of the crystal than the one that breaks the fewest bonds, on which it ended higher or left its phase. Like films may lie on either cut, and a difference between them can be mainly due to that. The bare film that its change counts from lies on another cut of the crystal, so that change includes rearranging the film from one cut to the other. The bare film that its change counts from is only metastable, 0.40 J/m² over one that has left the phase, in r²SCAN+rVV10. It's so thin that its middle lacks one of the crystal's sorts of anion, so our marks don't show whether it keeps the crystal's polarisation, and no shift is given.", "r²SCAN+rVV10": -1.309, "r²SCAN": -1.43, "PBEsol": -1.183, "LDA": -1.336, "one-shot HSE06": -1.285, "HSE06": -1.29}, {"member": "Hf0.5Zr0.5O2", "note": "A film that we count as having left this phase is 0.13 J/m² lower in r²SCAN+rVV10. Any faces with which it leaves its phase are passed over, so its faces needn't be those that it has at other thicknesses. It lies on another cut of the crystal than the one that breaks the fewest bonds, on which it ended higher or left its phase. Like films may lie on either cut, and a difference between them can be mainly due to that. The bare film that its change counts from lies on another cut of the crystal, so that change includes rearranging the film from one cut to the other. The bare film that its change counts from is only metastable, 0.45 J/m² over one that has left the phase, in r²SCAN+rVV10. It's so thin that its middle lacks one of the crystal's sorts of anion, so our marks don't show whether it keeps the crystal's polarisation, and no shift is given.", "r²SCAN+rVV10": -1.317, "r²SCAN": -1.446, "PBEsol": -1.195, "LDA": -1.35, "one-shot HSE06": -1.293, "HSE06": -1.296}], "agreement": {"margin": 0.02, "all methods": {"on_each_member's_sign": {"agree": 3, "disagree": 0}, "on_each_pair's_order": {"agree": 0, "disagree": 0, "too_close_to_tell": 3}}, "r²SCAN against r²SCAN+rVV10": {"on_each_member's_sign": {"agree": 3, "disagree": 0}, "on_each_pair's_order": {"agree": 0, "disagree": 0, "too_close_to_tell": 3}, "mean_difference": -0.129, "mean_absolute_difference_as_percent_of_the_mean_size": 9.8, "mean_absolute_difference_in_changes_between_members_as_percent_of_their_mean_size": null}, "PBEsol against r²SCAN+rVV10": {"on_each_member's_sign": {"agree": 3, "disagree": 0}, "on_each_pair's_order": {"agree": 0, "disagree": 0, "too_close_to_tell": 3}, "mean_difference": 0.122, "mean_absolute_difference_as_percent_of_the_mean_size": 9.3, "mean_absolute_difference_in_changes_between_members_as_percent_of_their_mean_size": null}, "LDA against r²SCAN+rVV10": {"on_each_member's_sign": {"agree": 3, "disagree": 0}, "on_each_pair's_order": {"agree": 0, "disagree": 0, "too_close_to_tell": 3}, "mean_difference": -0.033, "mean_absolute_difference_as_percent_of_the_mean_size": 2.5, "mean_absolute_difference_in_changes_between_members_as_percent_of_their_mean_size": null}, "one-shot HSE06 against r²SCAN+rVV10": {"on_each_member's_sign": {"agree": 3, "disagree": 0}, "on_each_pair's_order": {"agree": 0, "disagree": 0, "too_close_to_tell": 3}, "mean_difference": 0.0243, "mean_absolute_difference_as_percent_of_the_mean_size": 1.8, "mean_absolute_difference_in_changes_between_members_as_percent_of_their_mean_size": null}, "HSE06 against r²SCAN+rVV10": {"on_each_member's_sign": {"agree": 3, "disagree": 0}, "on_each_pair's_order": {"agree": 0, "disagree": 0, "too_close_to_tell": 3}, "mean_difference": 0.021, "mean_absolute_difference_as_percent_of_the_mean_size": 1.6, "mean_absolute_difference_in_changes_between_members_as_percent_of_their_mean_size": null}}}, {"quantity": "the film's energy over the compound's usual crystal, against free HF and H2O at 0 K, in meV per cation", "methods_and_checks": ["Single points, in VASP unless another code is named, on r²SCAN+rVV10 structures that the learned potential PET-MAD searched, at 0 K with static nuclei. One-shot HSE06 is HSE06's energy and levels on r²SCAN+rVV10's orbitals, without self-consistency. It hasn't been checked against measurements. A search with twice the effort, from another seed, found a lower form, by over 0.02 J/m², in 3 of 34 films with an ending or moved ions that keep their phase. The largest gain was 0.09 J/m², or 8% of their mean surface energy. The records give the forms so found, but a film with no such start may have missed as much."], "members": [{"member": "HfO2", "note": "A film that we count as having left this phase is 0.13 J/m² lower in r²SCAN+rVV10. Any faces with which it leaves its phase are passed over, so its faces needn't be those that it has at other thicknesses. It lies on another cut of the crystal than the one that breaks the fewest bonds, on which it ended higher or left its phase. Like films may lie on either cut, and a difference between them can be mainly due to that. The bare film that its change counts from lies on another cut of the crystal, so that change includes rearranging the film from one cut to the other. The bare film that its change counts from is only metastable, 0.49 J/m² over one that has left the phase, in r²SCAN+rVV10. It's so thin that its middle lacks one of the crystal's sorts of anion, so our marks don't show whether it keeps the crystal's polarisation, and no shift is given.", "r²SCAN+rVV10": -1042.2, "r²SCAN": -1136.8, "PBEsol": -929.3, "LDA": -1070.3, "one-shot HSE06": -994.4, "HSE06": -995.5}, {"member": "ZrO2", "note": "A film that we count as having left this phase is 0.13 J/m² lower in r²SCAN+rVV10. Any faces with which it leaves its phase are passed over, so its faces needn't be those that it has at other thicknesses. It lies on another cut of the crystal than the one that breaks the fewest bonds, on which it ended higher or left its phase. Like films may lie on either cut, and a difference between them can be mainly due to that. The bare film that its change counts from lies on another cut of the crystal, so that change includes rearranging the film from one cut to the other. The bare film that its change counts from is only metastable, 0.40 J/m² over one that has left the phase, in r²SCAN+rVV10. It's so thin that its middle lacks one of the crystal's sorts of anion, so our marks don't show whether it keeps the crystal's polarisation, and no shift is given.", "r²SCAN+rVV10": -1060.2, "r²SCAN": -1147.0, "PBEsol": -937.6, "LDA": -1077.8, "one-shot HSE06": -1012.9, "HSE06": -1016.6}, {"member": "Hf0.5Zr0.5O2", "note": "A film that we count as having left this phase is 0.13 J/m² lower in r²SCAN+rVV10. Any faces with which it leaves its phase are passed over, so its faces needn't be those that it has at other thicknesses. It lies on another cut of the crystal than the one that breaks the fewest bonds, on which it ended higher or left its phase. Like films may lie on either cut, and a difference between them can be mainly due to that. The bare film that its change counts from lies on another cut of the crystal, so that change includes rearranging the film from one cut to the other. The bare film that its change counts from is only metastable, 0.45 J/m² over one that has left the phase, in r²SCAN+rVV10. It's so thin that its middle lacks one of the crystal's sorts of anion, so our marks don't show whether it keeps the crystal's polarisation, and no shift is given.", "r²SCAN+rVV10": -1053.2, "r²SCAN": -1144.0, "PBEsol": -935.1, "LDA": -1076.0, "one-shot HSE06": -1005.6, "HSE06": -1008.1}], "agreement": {"margin": 3.0, "all methods": {"on_each_member's_sign": {"agree": 3, "disagree": 0}, "on_each_pair's_order": {"agree": 2, "disagree": 0, "too_close_to_tell": 1}}, "r²SCAN against r²SCAN+rVV10": {"on_each_member's_sign": {"agree": 3, "disagree": 0}, "on_each_pair's_order": {"agree": 2, "disagree": 0, "too_close_to_tell": 1}, "mean_difference": -90.7, "mean_absolute_difference_as_percent_of_the_mean_size": 8.6, "mean_absolute_difference_in_changes_between_members_as_percent_of_their_mean_size": 43.3}, "PBEsol against r²SCAN+rVV10": {"on_each_member's_sign": {"agree": 3, "disagree": 0}, "on_each_pair's_order": {"agree": 2, "disagree": 0, "too_close_to_tell": 1}, "mean_difference": 118.0, "mean_absolute_difference_as_percent_of_the_mean_size": 11.2, "mean_absolute_difference_in_changes_between_members_as_percent_of_their_mean_size": 53.9}, "LDA against r²SCAN+rVV10": {"on_each_member's_sign": {"agree": 3, "disagree": 0}, "on_each_pair's_order": {"agree": 2, "disagree": 0, "too_close_to_tell": 1}, "mean_difference": -22.8, "mean_absolute_difference_as_percent_of_the_mean_size": 2.2, "mean_absolute_difference_in_changes_between_members_as_percent_of_their_mean_size": 58.3}, "one-shot HSE06 against r²SCAN+rVV10": {"on_each_member's_sign": {"agree": 3, "disagree": 0}, "on_each_pair's_order": {"agree": 3, "disagree": 0}, "mean_difference": 47.6, "mean_absolute_difference_as_percent_of_the_mean_size": 4.5, "mean_absolute_difference_in_changes_between_members_as_percent_of_their_mean_size": 2.8}, "HSE06 against r²SCAN+rVV10": {"on_each_member's_sign": {"agree": 3, "disagree": 0}, "on_each_pair's_order": {"agree": 3, "disagree": 0}, "mean_difference": 45.1, "mean_absolute_difference_as_percent_of_the_mean_size": 4.3, "mean_absolute_difference_in_changes_between_members_as_percent_of_their_mean_size": 17.2}}}, {"quantity": "the film's gap, in eV", "methods_and_checks": ["Single points, in VASP unless another code is named, on r²SCAN+rVV10 structures that the learned potential PET-MAD searched, at 0 K with static nuclei. One-shot HSE06 is HSE06's energy and levels on r²SCAN+rVV10's orbitals, without self-consistency. The crystals' ionisation energies in HSE06, one-shot or self-consistent, against 9 from photoemission on oxides and GaN: 7% off on average (our mark is 10%), and 3 are too large in size; the changes between them are 71% off (mark 50%), and 24 of 27 go the right way. This missed our marks. A search with twice the effort, from another seed, found a lower form, by over 0.02 J/m², in 3 of 34 films with an ending or moved ions that keep their phase. The largest gain was 0.09 J/m², or 8% of their mean surface energy. The records give the forms so found, but a film with no such start may have missed as much. One-shot gaps are wider than self-consistent ones by 10% in TiO2, 32% in CeO2, and within 5% of them in our other compounds that had both."], "members": [{"member": "HfO2", "note": "A film that we count as having left this phase is 0.13 J/m² lower in r²SCAN+rVV10. Any faces with which it leaves its phase are passed over, so its faces needn't be those that it has at other thicknesses. It lies on another cut of the crystal than the one that breaks the fewest bonds, on which it ended higher or left its phase. Like films may lie on either cut, and a difference between them can be mainly due to that. The bare film that its change counts from lies on another cut of the crystal, so that change includes rearranging the film from one cut to the other. The bare film that its change counts from is only metastable, 0.49 J/m² over one that has left the phase, in r²SCAN+rVV10. It's so thin that its middle lacks one of the crystal's sorts of anion, so our marks don't show whether it keeps the crystal's polarisation, and no shift is given.", "r²SCAN+rVV10": 5.37, "one-shot HSE06": 6.76, "HSE06": 6.65}, {"member": "ZrO2", "note": "A film that we count as having left this phase is 0.13 J/m² lower in r²SCAN+rVV10. Any faces with which it leaves its phase are passed over, so its faces needn't be those that it has at other thicknesses. It lies on another cut of the crystal than the one that breaks the fewest bonds, on which it ended higher or left its phase. Like films may lie on either cut, and a difference between them can be mainly due to that. The bare film that its change counts from lies on another cut of the crystal, so that change includes rearranging the film from one cut to the other. The bare film that its change counts from is only metastable, 0.40 J/m² over one that has left the phase, in r²SCAN+rVV10. It's so thin that its middle lacks one of the crystal's sorts of anion, so our marks don't show whether it keeps the crystal's polarisation, and no shift is given.", "r²SCAN+rVV10": 4.72, "one-shot HSE06": 6.06, "HSE06": 5.95}, {"member": "Hf0.5Zr0.5O2", "note": "A film that we count as having left this phase is 0.13 J/m² lower in r²SCAN+rVV10. Any faces with which it leaves its phase are passed over, so its faces needn't be those that it has at other thicknesses. It lies on another cut of the crystal than the one that breaks the fewest bonds, on which it ended higher or left its phase. Like films may lie on either cut, and a difference between them can be mainly due to that. The bare film that its change counts from lies on another cut of the crystal, so that change includes rearranging the film from one cut to the other. The bare film that its change counts from is only metastable, 0.45 J/m² over one that has left the phase, in r²SCAN+rVV10. It's so thin that its middle lacks one of the crystal's sorts of anion, so our marks don't show whether it keeps the crystal's polarisation, and no shift is given.", "r²SCAN+rVV10": 4.87, "one-shot HSE06": 6.18, "HSE06": 6.09}], "agreement": {"margin": 0.05, "all methods": {"on_each_member's_sign": {"agree": 3, "disagree": 0}, "on_each_pair's_order": {"agree": 3, "disagree": 0}}, "one-shot HSE06 against r²SCAN+rVV10": {"on_each_member's_sign": {"agree": 3, "disagree": 0}, "on_each_pair's_order": {"agree": 3, "disagree": 0}, "mean_difference": 1.35, "mean_absolute_difference_as_percent_of_the_mean_size": 27.0, "mean_absolute_difference_in_changes_between_members_as_percent_of_their_mean_size": 12.3}, "HSE06 against r²SCAN+rVV10": {"on_each_member's_sign": {"agree": 3, "disagree": 0}, "on_each_pair's_order": {"agree": 3, "disagree": 0}, "mean_difference": 1.24, "mean_absolute_difference_as_percent_of_the_mean_size": 24.9, "mean_absolute_difference_in_changes_between_members_as_percent_of_their_mean_size": 9.2}}}, {"quantity": "the crystal's ionisation energy through the film's faces, as their mean, in eV", "methods_and_checks": ["Single points, in VASP unless another code is named, on r²SCAN+rVV10 structures that the learned potential PET-MAD searched, at 0 K with static nuclei. One-shot HSE06 is HSE06's energy and levels on r²SCAN+rVV10's orbitals, without self-consistency. The crystals' ionisation energies in HSE06, one-shot or self-consistent, against 9 from photoemission on oxides and GaN: 7% off on average (our mark is 10%), and 3 are too large in size; the changes between them are 71% off (mark 50%), and 24 of 27 go the right way. This missed our marks. A search with twice the effort, from another seed, found a lower form, by over 0.02 J/m², in 3 of 34 films with an ending or moved ions that keep their phase. The largest gain was 0.09 J/m², or 8% of their mean surface energy. The records give the forms so found, but a film with no such start may have missed as much. One-shot gaps are wider than self-consistent ones by 10% in TiO2, 32% in CeO2, and within 5% of them in our other compounds that had both."], "members": [{"member": "HfO2", "note": "A film that we count as having left this phase is 0.13 J/m² lower in r²SCAN+rVV10. Any faces with which it leaves its phase are passed over, so its faces needn't be those that it has at other thicknesses. It lies on another cut of the crystal than the one that breaks the fewest bonds, on which it ended higher or left its phase. Like films may lie on either cut, and a difference between them can be mainly due to that. The bare film that its change counts from lies on another cut of the crystal, so that change includes rearranging the film from one cut to the other. The bare film that its change counts from is only metastable, 0.49 J/m² over one that has left the phase, in r²SCAN+rVV10. It's so thin that its middle lacks one of the crystal's sorts of anion, so our marks don't show whether it keeps the crystal's polarisation, and no shift is given.", "r²SCAN+rVV10": 8.56, "one-shot HSE06": 9.31, "HSE06": 9.38}, {"member": "ZrO2", "note": "A film that we count as having left this phase is 0.13 J/m² lower in r²SCAN+rVV10. Any faces with which it leaves its phase are passed over, so its faces needn't be those that it has at other thicknesses. It lies on another cut of the crystal than the one that breaks the fewest bonds, on which it ended higher or left its phase. Like films may lie on either cut, and a difference between them can be mainly due to that. The bare film that its change counts from lies on another cut of the crystal, so that change includes rearranging the film from one cut to the other. The bare film that its change counts from is only metastable, 0.40 J/m² over one that has left the phase, in r²SCAN+rVV10. It's so thin that its middle lacks one of the crystal's sorts of anion, so our marks don't show whether it keeps the crystal's polarisation, and no shift is given.", "r²SCAN+rVV10": 8.63, "one-shot HSE06": 9.38, "HSE06": 9.44}, {"member": "Hf0.5Zr0.5O2", "note": "A film that we count as having left this phase is 0.13 J/m² lower in r²SCAN+rVV10. Any faces with which it leaves its phase are passed over, so its faces needn't be those that it has at other thicknesses. It lies on another cut of the crystal than the one that breaks the fewest bonds, on which it ended higher or left its phase. Like films may lie on either cut, and a difference between them can be mainly due to that. The bare film that its change counts from lies on another cut of the crystal, so that change includes rearranging the film from one cut to the other. The bare film that its change counts from is only metastable, 0.45 J/m² over one that has left the phase, in r²SCAN+rVV10. It's so thin that its middle lacks one of the crystal's sorts of anion, so our marks don't show whether it keeps the crystal's polarisation, and no shift is given.", "r²SCAN+rVV10": 8.59, "one-shot HSE06": 9.34, "HSE06": 9.4}], "agreement": {"margin": 0.05, "all methods": {"on_each_member's_sign": {"agree": 3, "disagree": 0}, "on_each_pair's_order": {"agree": 1, "disagree": 0, "too_close_to_tell": 2}}, "one-shot HSE06 against r²SCAN+rVV10": {"on_each_member's_sign": {"agree": 3, "disagree": 0}, "on_each_pair's_order": {"agree": 1, "disagree": 0, "too_close_to_tell": 2}, "mean_difference": 0.75, "mean_absolute_difference_as_percent_of_the_mean_size": 8.7, "mean_absolute_difference_in_changes_between_members_as_percent_of_their_mean_size": null}, "HSE06 against r²SCAN+rVV10": {"on_each_member's_sign": {"agree": 3, "disagree": 0}, "on_each_pair's_order": {"agree": 1, "disagree": 0, "too_close_to_tell": 2}, "mean_difference": 0.813, "mean_absolute_difference_as_percent_of_the_mean_size": 9.5, "mean_absolute_difference_in_changes_between_members_as_percent_of_their_mean_size": null}}}, {"quantity": "the energy of the change from the bare film, against free HF and H2O at 0 K, in eV for each (O replaced by 2 F)", "methods_and_checks": ["Single points, in VASP unless another code is named, on r²SCAN+rVV10 structures that the learned potential PET-MAD searched, at 0 K with static nuclei. One-shot HSE06 is HSE06's energy and levels on r²SCAN+rVV10's orbitals, without self-consistency. It hasn't been checked against measurements. A search with twice the effort, from another seed, found a lower form, by over 0.02 J/m², in 3 of 34 films with an ending or moved ions that keep their phase. The largest gain was 0.09 J/m², or 8% of their mean surface energy. The records give the forms so found, but a film with no such start may have missed as much."], "members": [{"member": "HfO2", "note": "A film that we count as having left this phase is 0.13 J/m² lower in r²SCAN+rVV10. Any faces with which it leaves its phase are passed over, so its faces needn't be those that it has at other thicknesses. It lies on another cut of the crystal than the one that breaks the fewest bonds, on which it ended higher or left its phase. Like films may lie on either cut, and a difference between them can be mainly due to that. The bare film that its change counts from lies on another cut of the crystal, so that change includes rearranging the film from one cut to the other. The bare film that its change counts from is only metastable, 0.49 J/m² over one that has left the phase, in r²SCAN+rVV10. It's so thin that its middle lacks one of the crystal's sorts of anion, so our marks don't show whether it keeps the crystal's polarisation, and no shift is given.", "r²SCAN+rVV10": -2.887, "r²SCAN": -2.805, "PBEsol": -2.462, "LDA": -2.768, "one-shot HSE06": -2.544, "HSE06": -2.541}, {"member": "ZrO2", "note": "A film that we count as having left this phase is 0.13 J/m² lower in r²SCAN+rVV10. Any faces with which it leaves its phase are passed over, so its faces needn't be those that it has at other thicknesses. It lies on another cut of the crystal than the one that breaks the fewest bonds, on which it ended higher or left its phase. Like films may lie on either cut, and a difference between them can be mainly due to that. The bare film that its change counts from lies on another cut of the crystal, so that change includes rearranging the film from one cut to the other. The bare film that its change counts from is only metastable, 0.40 J/m² over one that has left the phase, in r²SCAN+rVV10. It's so thin that its middle lacks one of the crystal's sorts of anion, so our marks don't show whether it keeps the crystal's polarisation, and no shift is given.", "r²SCAN+rVV10": -2.73, "r²SCAN": -2.649, "PBEsol": -2.311, "LDA": -2.623, "one-shot HSE06": -2.418, "HSE06": -2.42}, {"member": "Hf0.5Zr0.5O2", "note": "A film that we count as having left this phase is 0.13 J/m² lower in r²SCAN+rVV10. Any faces with which it leaves its phase are passed over, so its faces needn't be those that it has at other thicknesses. It lies on another cut of the crystal than the one that breaks the fewest bonds, on which it ended higher or left its phase. Like films may lie on either cut, and a difference between them can be mainly due to that. The bare film that its change counts from lies on another cut of the crystal, so that change includes rearranging the film from one cut to the other. The bare film that its change counts from is only metastable, 0.45 J/m² over one that has left the phase, in r²SCAN+rVV10. It's so thin that its middle lacks one of the crystal's sorts of anion, so our marks don't show whether it keeps the crystal's polarisation, and no shift is given.", "r²SCAN+rVV10": -2.802, "r²SCAN": -2.72, "PBEsol": -2.382, "LDA": -2.692, "one-shot HSE06": -2.476, "HSE06": -2.475}], "agreement": {"margin": 0.03, "all methods": {"on_each_member's_sign": {"agree": 3, "disagree": 0}, "on_each_pair's_order": {"agree": 3, "disagree": 0}}, "r²SCAN against r²SCAN+rVV10": {"on_each_member's_sign": {"agree": 3, "disagree": 0}, "on_each_pair's_order": {"agree": 3, "disagree": 0}, "mean_difference": 0.0817, "mean_absolute_difference_as_percent_of_the_mean_size": 2.9, "mean_absolute_difference_in_changes_between_members_as_percent_of_their_mean_size": 0.6}, "PBEsol against r²SCAN+rVV10": {"on_each_member's_sign": {"agree": 3, "disagree": 0}, "on_each_pair's_order": {"agree": 3, "disagree": 0}, "mean_difference": 0.421, "mean_absolute_difference_as_percent_of_the_mean_size": 15.0, "mean_absolute_difference_in_changes_between_members_as_percent_of_their_mean_size": 3.8}, "LDA against r²SCAN+rVV10": {"on_each_member's_sign": {"agree": 3, "disagree": 0}, "on_each_pair's_order": {"agree": 3, "disagree": 0}, "mean_difference": 0.112, "mean_absolute_difference_as_percent_of_the_mean_size": 4.0, "mean_absolute_difference_in_changes_between_members_as_percent_of_their_mean_size": 7.6}, "one-shot HSE06 against r²SCAN+rVV10": {"on_each_member's_sign": {"agree": 3, "disagree": 0}, "on_each_pair's_order": {"agree": 3, "disagree": 0}, "mean_difference": 0.327, "mean_absolute_difference_as_percent_of_the_mean_size": 11.7, "mean_absolute_difference_in_changes_between_members_as_percent_of_their_mean_size": 19.7}, "HSE06 against r²SCAN+rVV10": {"on_each_member's_sign": {"agree": 3, "disagree": 0}, "on_each_pair's_order": {"agree": 3, "disagree": 0}, "mean_difference": 0.328, "mean_absolute_difference_as_percent_of_the_mean_size": 11.7, "mean_absolute_difference_in_changes_between_members_as_percent_of_their_mean_size": 22.9}}}, {"quantity": "the mean surface stress, in N/m", "methods_and_checks": ["Single points, in VASP unless another code is named, on r²SCAN+rVV10 structures that the learned potential PET-MAD searched, at 0 K with static nuclei. One-shot HSE06 is HSE06's energy and levels on r²SCAN+rVV10's orbitals, without self-consistency. It hasn't been checked against measurements. A search with twice the effort, from another seed, found a lower form, by over 0.02 J/m², in 3 of 34 films with an ending or moved ions that keep their phase. The largest gain was 0.09 J/m², or 8% of their mean surface energy. The records give the forms so found, but a film with no such start may have missed as much."], "members": [{"member": "HfO2", "note": "A film that we count as having left this phase is 0.13 J/m² lower in r²SCAN+rVV10. Any faces with which it leaves its phase are passed over, so its faces needn't be those that it has at other thicknesses. It lies on another cut of the crystal than the one that breaks the fewest bonds, on which it ended higher or left its phase. Like films may lie on either cut, and a difference between them can be mainly due to that. The bare film that its change counts from lies on another cut of the crystal, so that change includes rearranging the film from one cut to the other. The bare film that its change counts from is only metastable, 0.49 J/m² over one that has left the phase, in r²SCAN+rVV10. It's so thin that its middle lacks one of the crystal's sorts of anion, so our marks don't show whether it keeps the crystal's polarisation, and no shift is given.", "r²SCAN+rVV10": 0.86}, {"member": "ZrO2", "note": "A film that we count as having left this phase is 0.13 J/m² lower in r²SCAN+rVV10. Any faces with which it leaves its phase are passed over, so its faces needn't be those that it has at other thicknesses. It lies on another cut of the crystal than the one that breaks the fewest bonds, on which it ended higher or left its phase. Like films may lie on either cut, and a difference between them can be mainly due to that. The bare film that its change counts from lies on another cut of the crystal, so that change includes rearranging the film from one cut to the other. The bare film that its change counts from is only metastable, 0.40 J/m² over one that has left the phase, in r²SCAN+rVV10. It's so thin that its middle lacks one of the crystal's sorts of anion, so our marks don't show whether it keeps the crystal's polarisation, and no shift is given.", "r²SCAN+rVV10": 0.87}, {"member": "Hf0.5Zr0.5O2", "note": "A film that we count as having left this phase is 0.13 J/m² lower in r²SCAN+rVV10. Any faces with which it leaves its phase are passed over, so its faces needn't be those that it has at other thicknesses. It lies on another cut of the crystal than the one that breaks the fewest bonds, on which it ended higher or left its phase. Like films may lie on either cut, and a difference between them can be mainly due to that. The bare film that its change counts from lies on another cut of the crystal, so that change includes rearranging the film from one cut to the other. The bare film that its change counts from is only metastable, 0.45 J/m² over one that has left the phase, in r²SCAN+rVV10. It's so thin that its middle lacks one of the crystal's sorts of anion, so our marks don't show whether it keeps the crystal's polarisation, and no shift is given.", "r²SCAN+rVV10": 0.83}]}]}